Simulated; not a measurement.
{"formula": "CaFe3O(PO4)3", "space_group": "P2_1/m", "property": "band gap and magnetic moments under pressure", "method": {"name": "r²SCAN+U (U = 2.5 eV on Fe), from cells of slightly less and more volume with the shape and atoms relaxed, at 0 K", "program": "dft", "known_error": "In our tests of r²SCAN on nine mostly stiff crystals without moments, the gap's dE/d ln V was on average 1.0 eV from the measured one and its dE/dP 7 meV per GPa, though a soft crystal's error per GPa can be many times that, and those tests say nothing of a magnet's slopes."}, "notes": ["The remaining notes are on the crystal's structure and ground state.", "In our tests on oxides, the gap in r²SCAN with a U missed measured ones by 0.5 eV on average, and was about as often too wide as too narrow.", "r²SCAN+U can choose the wrong magnetic order, or give one to a crystal that really has none."], "caution": "Some of these results are doubtful; see the notes after them.", "values": {"gap_slope_with_pressure_meV_per_GPa": null, "gap_slope_with_log_volume_eV": null, "least_direct_gap_slope_with_log_volume_eV": -3.29, "log_moment_slope_with_log_volume": 0.05, "hydrostatic_bulk_modulus_GPa": 99.3}, "structure": {"cell": {"a": 7.563, "b": 6.343, "c": 10.166, "beta": 99.98}, "sites": [["Ca", "2e", 0.3407, 0.25, 0.8043], ["Fe", "2a", 0, 0, 0], ["Fe", "2e", 0.3504, 0.25, 0.2016], ["Fe", "2e", 0.7862, 0.25, 0.436], ["P", "2e", 0.217, 0.25, 0.4895], ["P", "2e", 0.6824, 0.25, 0.1124], ["P", "2e", 0.7359, 0.25, 0.7613], ["O", "2e", 0.0257, 0.25, 0.4085], ["O", "2e", 0.1236, 0.25, 0.093], ["O", "2e", 0.3502, 0.25, 0.3938], ["O", "2e", 0.4928, 0.25, 0.0306], ["O", "2e", 0.6387, 0.25, 0.2562], ["O", "2e", 0.7874, 0.25, 0.6238], ["O", "2e", 0.9132, 0.25, 0.8669], ["O", "4f", 0.211, 0.549, 0.9055], ["O", "4f", 0.2479, 0.0606, 0.5865], ["O", "4f", 0.3797, 0.5616, 0.213]], "relaxed_in": "r²SCAN+U (U = 2.5 eV on Fe)", "starting_structure": "a measured one from the Crystallography Open Database"}, "ground_state": {"method": "r²SCAN+U", "program": "dft", "energy_above_hull_meV_per_atom": 0, "band_gap_eV": 2.34, "magnetic_order": "ferrimagnetic", "kind_of_order_is_decided_in_this_method": false}, "notes_on_the_results": {"notes": ["With 2% less and more volume (steps of 0.02 in ln V), and the shape and atoms relaxed, in the same magnetic order, the pressure changes by +2.06 and −1.91 GPa, which is a bulk modulus of 99.3 GPa. Each 1% of volume changes a by 0.54%, b by 0.18% and c by 0.27%, and the angles too.", "The r²SCAN+U gap changes by −5 meV when squeezed and by −17 meV when stretched. Those make no single slope, as the top of the valence bands moves to another k-point when stretched. The squeezed side alone gives a dE/d ln V of 0.26 eV and the stretched side −0.86, and neither counts as a result.", "The least direct gap changes by +65 meV when squeezed and by −66 meV when stretched, so its dE/d ln V is −3.29 eV and its dE/dP is 33.1 meV per GPa.", "The integral of the spin density's size, which is 0.72 μB per atom, changes by −0.11% when squeezed and by +0.11% when stretched, so d ln m/d ln V is 0.05. The net moment doesn't change.", "The remaining notes are on the crystal's structure and ground state.", "The magnetic order is undecided, since the lowest states are too close to rank with confidence."]}, "run_times": {"this_property": ["r²SCAN+U relaxation in a fixed cell, 7 runs (40 atoms, 80 k-points, spin-polarised): from 54 s (2 steps) to 4.1 min (6 steps) on 16 vCPUs, summing to 14 min.", "r²SCAN+U single point with band energies, 3 runs (40 atoms, 80 k-points, bands at 38 k-points, spin-polarised): 47 s to 2.1 min each on 16 vCPUs, summing to 3.9 min.", "Together these used 4.8 vCPU-hours."]}}